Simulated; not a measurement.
{"formula": "CoSn4Bi", "space_group": "C2/c", "property": "magnetic ordering temperature, exchange couplings and magnons", "method": {"name": "r²SCAN linear response, with a classical Monte Carlo", "program": "The DFT code and UppASD 6.0.2"}, "notes": ["The spins are turned slightly, with all the electrons free to relax, and the energy is mapped on E = −Σ J e·e over pairs of unit vectors, so a positive J favours parallel spins.", "The Curie–Weiss temperature is much rougher than an ordering temperature, and can have the wrong sign where couplings compete.", "A coupling's neighbours are the number of such pairs that an atom of its first site has, on average.", "The values leave out spin–orbit coupling.", "The remaining notes are on the crystal's structure and ground state.", "r²SCAN puts the magnetic metals Cr, Fe and Co too low in energy beside many of their compounds, so one that has been made can seem unstable, most of all where that element is among its competing phases. r²SCAN puts grey tin, the reference for Sn, about 0.1 eV per atom too far below white tin, the metal (against the real difference in Mehl et al., arXiv:2010.07168). So a metal's formation energy can be about 0.1 eV too high for each Sn atom, as our fit to measured intermetallics also finds, with a wide scatter. That changes its energy above the hull only where elemental Sn is a competing phase.", "r²SCAN can give a metal moments that are too large, or that the real one lacks, and can choose the wrong order."], "caution": "Some of these results are doubtful; see the notes after them.", "structure": {"cell": {"a": 9.156, "b": 13.796, "c": 5.522, "beta": 115.75}, "sites": [["Co", "4e", 0, 0.0097, 0.25], ["Sn", "8f", 0.1102, 0.1555, 0.592], ["Sn", "8f", 0.2432, 0.439, 0.8271], ["Bi", "4e", 0, 0.3578, 0.25]], "relaxed_in": "r²SCAN", "starting_structure": "a calculated one from the Alexandria database"}, "values": {"curie_temperature_K": 76, "mean_field_temperature_K": 136, "curie_weiss_temperature_K": 136, "model_keeps_the_order": true, "magnon_bandwidth_meV": 168, "mean_spins_with_what_they_induce_μB": {"Co": 0.65}, "chief_couplings": [{"pair": "Co–Co", "distance_Å": 2.77, "neighbours": 2, "J_meV": 8.2}, {"pair": "Co–Co", "distance_Å": 5.52, "neighbours": 2, "J_meV": 6.4}, {"pair": "Co–Co", "distance_Å": 7.85, "neighbours": 2, "J_meV": 0.9}, {"pair": "Co–Co", "distance_Å": 8.28, "neighbours": 6, "J_meV": 0.33}, {"pair": "Co–Co", "distance_Å": 8.39, "neighbours": 2, "J_meV": 0.7}, {"pair": "Co–Co", "distance_Å": 8.78, "neighbours": 4, "J_meV": -0.46}, {"pair": "Co–Co", "distance_Å": 9.16, "neighbours": 2, "J_meV": 0.6}]}, "ground_state": {"method": "r²SCAN", "program": "dft", "energy_above_hull_meV_per_atom": 197, "magnetic_order": "ferromagnetic", "kind_of_order_is_decided_in_this_method": false}, "notes_on_the_results": {"notes": ["In this calculation it is a metal.", "All of one atom's couplings add up to: Co +35.2 meV. The model fades them out between 12 and 24 Å, and each sum is of the faded ones, though the chief couplings are given whole.", "In the model this order is stable against every small turn, so no spiral, canting or other order lies lower. But the DFT code, with all the couplings that its k-mesh gives and none faded out, warned that the order is unstable. So it is doubtful that the order holds, though the model keeps it.", "Moments this small change their size as they turn, which the model leaves out, so the temperatures may be wrong by a factor of two or more.", "The magnons are from linear spin-wave theory without anisotropy, and the stiffness D of ħω = Dq² is 255 meV Å², the geometric mean of three principal values that run from 67 to 920. That is an exchange stiffness A of 0.42 pJ/m. But the long waves depend too much on distant couplings for that to be given as a value. The higher magnons would be broadened by the electrons' spin flips. The model holds these small moments at a fixed size, so its magnons may be far off.", "The response is on a k-mesh of 324 points, with a smearing of 0.1 eV.", "A metal's distant couplings converge slowly. In our test on 142 metals of up to 16 atoms, by the force theorem, a k-mesh 1.5 times as fine, with the couplings faded out by 36 Å, changed the mean-field temperature by a median 1%. It changed those stiffnesses and magnon speeds that we would give as values by a median 3%, and one in ten by over 14%, and it reversed the order's stability against small turns in 9 of the metals.", "The remaining notes are on the crystal's structure and ground state.", "The magnetic order is undecided, since the lowest states are too close to rank with confidence."]}, "run_times": {"this_property": ["r²SCAN single point (12 atoms, 54 k-points, spin-polarised, light settings): 24 s on 4 vCPUs (Intel Xeon).", "r²SCAN single point with exchange couplings (12 atoms, 324 k-points, spin-polarised): 19 min on 16 vCPUs (Intel Xeon).", "UppASD, classical Heisenberg Monte Carlo temperature scan with the model's ground state and spin waves (2 spins and 372 couplings per cell, supercells of some thousands of spins): 3.7 min on 2 vCPUs (AMD EPYC).", "Together these used 5.2 vCPU-hours."]}}